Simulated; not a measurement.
{"formula": "Rb2NpI4Br2", "space_group": "C2/m", "property": "magnetic ground state among collinear orders", "method": {"name": "r²SCAN+U (U = 1 eV on Np)", "program": "dft", "known_error": "Our tests don't give its error for the magnetic order of a compound of Np or Pu, and it can choose the wrong order, or give one to a crystal that really has none."}, "notes": ["The moments are spins alone, and a site's is that within a sphere whose radius is about 0.4 of its atom's shortest bond.", "The values with spin–orbit coupling rest on a further run, with no atom moved and the spins started along c. All the others leave it out. A small change in an actinide's spin doesn't show that the coupling matters little.", "The moments on neptunium are the spins alone, without the orbital moment, which opposes the spin and is usually as large or larger. The real moments on neptunium, and their order, may be quite different, or they may vanish."], "caution": "Some of these results are doubtful; see the notes after them.", "structure": {"cell": {"a": 13.892, "b": 8.398, "c": 8.505, "beta": 127.99}, "sites": [["Rb", "4i", 0.2483, 0, 0.7711], ["Np", "2a", 0, 0, 0], ["I", "8j", 0.0371, 0.2519, 0.285], ["Br", "4i", 0.2459, 0, 0.1813]], "relaxed_in": "r²SCAN+U (U = 1 eV on Np)", "starting_structure": "a calculated one from the Alexandria database"}, "values": {"magnetic_order": "antiferromagnetic", "kind_of_order_is_decided_in_this_method": true, "net_moment_μB_per_formula_unit": 0.0, "site_moments_μB": {"Np": [3.04, -3.04], "I": [0.04, -0.04], "Br": [0.04, -0.04]}, "with_spin_orbit": {"sizes_of_spin_moments_μB": {"Np": 2.89}}, "without_it_on_the_same_k_points": {"sizes_of_spin_moments_μB": {"Np": 3.04}}, "list_of_orders": [{"order": "the ground state's order (spins opposed in half of the Np–Np pairs at 8.09 Å and half at 8.12 Å)", "energy_meV_per_magnetic_atom": -1.1}, {"order": "spins opposed in none of the Np–Np pairs at 8.09 Å and all at 8.12 Å", "energy_meV_per_magnetic_atom": -0.6}, {"order": "spins opposed in all of the Np–Np pairs at 8.09 Å and all at 8.12 Å", "energy_meV_per_magnetic_atom": -0.6}, {"order": "spins opposed in all of the Np–Np pairs at 8.09 Å and none at 8.12 Å", "energy_meV_per_magnetic_atom": -0.5}, {"order": "parallel spins", "energy_meV_per_magnetic_atom": 0}]}, "ground_state": {"method": "r²SCAN+U", "program": "dft", "energy_above_hull_meV_per_atom": 18}, "notes_on_the_results": {"notes": ["By their coarse meshes of k-points, the list's energies can be several meV off.", "Spins are opposed in half of the Np–Np pairs at 8.09 Å and in half at 8.12 Å. The spins form alternating (1 1 −1) layers, 6.0 Å apart. With its spins parallel, the net moment is 3.00 μB per formula unit, which counts the spin outside the spheres too. The spins lie 8.1 Å or more apart and hardly couple, so they would be paramagnetic at all but the lowest temperatures.", "This is the lowest state found from five collinear starts. The list's distances and energies, per Np, are from rougher runs with fewer k-points, on the structure relaxed from parallel spins. With the full k-points, and relaxed only where that promised a gain, this state lies 1.2 meV per Np below parallel spins. Relaxing this order promised next to no gain, so its structure is the one to which the parallel start relaxed.", "The electrons with a U may settle in several states, and this is the lowest that a search found in this cell."]}}